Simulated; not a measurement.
{"formula": "C26H32N2O8", "space_group": "P-1", "property": "spin–orbit splittings at the band edges", "method": {"name": "r²SCAN with spin–orbit coupling", "program": "dft", "known_error": "In our tests on 11 semiconductors with no atom heavier than tellurium, r²SCAN's split-off energies were typically 5% under the measured ones (in Carrier and Wei, arXiv:cond-mat/0403409), while its gaps are usually too narrow, and its spin splittings have had only one test against measurement (Sakano et al., arXiv:1205.3005)."}, "notes": ["The bands, and so the gap, were made self-consistent with spin–orbit coupling, with no atom moved.", "The crystal has an inversion, which with time reversal keeps every level twofold, so no band's spins are split.", "Coordinates of k are in the reciprocal axes of the conventional cell.", "The remaining notes are on the crystal's structure and ground state.", "In a crystal of molecules, the gap in r²SCAN+rVV10 was typically 35 to 45% narrower than by G₀W₀ in our tests."], "structure": {"cell": {"a": 5.894, "b": 9.002, "c": 11.298, "alpha": 102.04, "beta": 97.31, "gamma": 98.38}, "sites": [["C", "2i", 0.0297, 0.2441, 0.4651], ["C", "2i", 0.0652, 0.888, 0.6494], ["C", "2i", 0.1039, 0.381, 0.9547], ["C", "2i", 0.107, 0.5985, 0.1063], ["C", "2i", 0.1168, 0.7895, 0.7479], ["C", "2i", 0.1955, 0.6879, 0.5406], ["C", "2i", 0.1995, 0.6496, 0.6689], ["C", "2i", 0.2195, 0.2508, 0.904], ["C", "2i", 0.227, 0.7081, 0.2227], ["C", "2i", 0.2887, 0.8779, 0.8587], ["C", "2i", 0.2952, 0.9504, 0.6169], ["C", "2i", 0.3737, 0.8313, 0.5535], ["C", "2i", 0.4201, 0.606, 0.7226], ["H", "2i", 0.0456, 0.2492, 0.2221], ["H", "2i", 0.0489, 0.0303, 0.3236], ["H", "2i", 0.065, 0.1983, 0.5466], ["H", "2i", 0.0648, 0.5489, 0.6615], ["H", "2i", 0.1078, 0.7281, 0.2886], ["H", "2i", 0.1038, 0.141, 0.8937], ["H", "2i", 0.182, 0.3218, 0.4545], ["H", "2i", 0.2086, 0.5892, 0.4692], ["H", "2i", 0.2596, 0.2583, 0.8133], ["H", "2i", 0.2925, 0.8207, 0.2056], ["H", "2i", 0.3216, 0.9682, 0.0298], ["H", "2i", 0.3705, 0.6632, 0.2651], ["H", "2i", 0.3802, 0.2517, 0.9638], ["H", "2i", 0.3891, 0.0672, 0.6511], ["H", "2i", 0.4376, 0.4462, 0.1297], ["H", "2i", 0.4574, 0.1673, 0.4742], ["O", "2i", 0.1997, 0.9013, 0.9609], ["O", "2i", 0.4159, 0.413, 0.3308], ["O", "2i", 0.4084, 0.5815, 0.8335], ["O", "2i", 0.4934, 0.9272, 0.8552], ["N", "2i", 0.2056, 0.4798, 0.0597]], "relaxed_in": "r²SCAN+rVV10", "starting_structure": "a measured one from the Crystallography Open Database"}, "values": {"r²SCAN_gap_without_the_coupling_eV": 3.29, "r²SCAN_gap_with_the_coupling_eV": 3.29, "valence_top_at": "near k = (0.33, 0.17, 0.08)", "conduction_bottom_at": "zone-boundary point k = (0.5, 0, −0.5)", "valence_spin_splitting_meV": 0, "valence_spin_splitting_coefficient_α_eV_Å": 0, "conduction_spin_splitting_meV": 0, "conduction_spin_splitting_coefficient_α_eV_Å": 0}, "ground_state": {"method": "r²SCAN+rVV10", "program": "dft", "energy_above_hull_meV_per_atom": 170, "magnetic_order": "none"}, "notes_on_the_results": {"notes": ["Without the coupling, neither edge is a threefold level that lies clear of the other bands, so no split-off energy is given.", "The remaining notes are on the crystal's structure and ground state.", "Its volume ends 9% smaller than in the measured structure from which it began. The calculation leaves out thermal and zero-point expansion."]}, "run_times": {"this_property": ["r²SCAN single point, 2 runs (68 atoms): 7 s (16 k-points) and 29 s (72 k-points) on 16 vCPUs.", "r²SCAN single point with band energies, 2 runs (68 atoms, 16 k-points): 25 s (bands at 45 k-points) and 44 s (bands at 82 k-points) on 16 vCPUs (Intel Xeon).", "r²SCAN+SOC single point with band energies (68 atoms, 16 k-points, with a search for the band edges over many further k-points): 15 s on 16 vCPUs (AMD EPYC).", "Together these used 32 vCPU-minutes."]}}